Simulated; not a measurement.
{"formula": "TlAlCl4", "space_group": "Pnma", "property": "band gap", "method": {"name": "HSE06, without phonons or spin–orbit coupling, but for the values that name the coupling", "program": "dft", "known_error": "In our tests on ten halides of Tl or Pb, HSE06 without spin–orbit coupling missed the measured gap by 0.3 eV on average, either way."}, "notes": ["HSE06's band edges were sought on its k-mesh, at points where the ground state's bands lie at or near their edges, and where its own levels pointed to a narrower gap. So a place that symmetry doesn't fix is usually taken from those bands, and is only rough.", "The change that spin–orbit coupling makes to the gap is from HSE06 made self-consistent with it.", "In our tests on five halides of Tl or Pb, HSE06's gap with the coupling was 0.4 to 1.0 eV narrower than the measured one.", "Coordinates of k are in the reciprocal axes of the conventional cell."], "values": {"band_gap_eV": 5.82, "gap_type": "indirect", "valence_top_at": "Γ", "conduction_bottom_at": "zone-boundary point k = (0, 0.5, 0.5)", "least_direct_gap_eV": 5.9, "least_direct_gap_at": "near k = (0, 0.36, 0.33)", "band_gap_with_spin_orbit_eV": 5.42, "least_direct_gap_with_spin_orbit_eV": 5.46}, "structure": {"cell": {"a": 10.573, "b": 6.932, "c": 9.211}, "sites": [["Tl", "4c", 0.1912, 0.25, 0.2069], ["Al", "4c", 0.0665, 0.25, 0.6878], ["Cl", "4c", 0.2368, 0.25, 0.5617], ["Cl", "4c", 0.3998, 0.25, 0.9435], ["Cl", "8d", 0.0689, 0.0009, 0.826]], "relaxed_in": "r²SCAN+rVV10", "starting_structure": "a calculated one from the Materials Project"}, "ground_state": {"method": "r²SCAN+rVV10", "program": "dft", "energy_above_hull_meV_per_atom": 0, "band_gap_eV": 5.17, "band_gap_with_spin_orbit_eV": 4.72, "magnetic_order": "none"}, "run_times": {"this_property": ["HSE06 single point with band energies (24 atoms, 12 k-points, bands at 8 k-points): 37 s on 32 vCPUs (AMD EPYC).", "HSE06 single point with band energies (24 atoms, 8 k-points, bands at 3 k-points): 31 s on 16 vCPUs (AMD EPYC).", "HSE06+SOC single point with band energies (24 atoms, 8 k-points, bands at 3 k-points): 2.6 min on 32 vCPUs (AMD EPYC).", "Together these used 1.8 vCPU-hours."]}}